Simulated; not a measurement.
{"formula": "Si2(CN2)N2", "space_group": "Aea2", "property": "point defect", "of": {"defect": "Co on Si's site"}, "method": {"name": "DD-RSH-CAM supercell at one k-point, with the atoms relaxed from where r²SCAN left them after a search in PBEsol, and corrected for its size", "program": "VASP 6.6.1, with our DFT code for the band gap and the permittivities, and pydefect 0.10.1 for the correction", "known_error": "Only four levels of V to Ni in semiconductors were checked, which were 0.5 eV from measured ones on average and up to 1.2; those tests had no relaxation in the hybrid."}, "notes": ["Charges from +3 to −3 were calculated, in a supercell of 84 atoms whose images lie 10.9 Å apart. There, at one mean-value k-point, away from Γ, VASP relaxed 55 defect structures with PBEsol, and then, with r²SCAN, the best at each charge that the defect held. A relaxation stops, often at its first step in the second functional, once it is predicted to gain under 4 meV more in the first or 8 meV in the second, and that gain is counted. One that runs out of steps may have up to 50 meV left. The size correction (after Kumagai and Oba) uses a static permittivity of 4.9 to 8.8 by axis.", "The remaining notes are on the crystal's structure and ground state.", "The gap in r²SCAN is typically 20 to 30% too narrow, by our tests."], "caution": "Some of these results are doubtful; see the notes after them.", "values": {"stable_charges": null, "transition_levels": null}, "structure": {"cell": {"a": 5.469, "b": 13.925, "c": 4.85}, "sites": [["Si", "8b", 0.0971, 0.2023, 0], ["C", "4a", 0, 0, 0.0489], ["N", "8b", 0.0286, 0.0856, 0.0551], ["N", "8b", 0.1257, 0.2281, 0.6543]], "relaxed_in": "r²SCAN", "starting_structure": "a calculated one from the Materials Project"}, "ground_state": {"method": "r²SCAN", "program": "our DFT code", "energy_above_hull_meV_per_atom": 85, "magnetic_order": "none"}, "notes_on_the_results": {"notes": ["VASP then relaxed the perfect cell and six of the defect's structures in DD-RSH-CAM, on the same lattice. The perfect cell's atoms moved by up to 0.06 Å, which gained 0.23 eV, and the defect's structures were given the same moves beforehand. The valence-band top is the perfect cell's highest level, moved by r²SCAN's step from its k-point to the true top. The gap of 7.46 eV is DD-RSH-CAM's by our DFT code on r²SCAN's structure, plus the 0.02 eV by which relaxing widened it at the cell's k-point. DD-RSH-CAM's share of exact exchange falls from 100% at short range to 30% at long range, which is the inverse of the crystal's electronic permittivity, and is half way between at 0.4 Å.", "With r²SCAN, VASP also ran the states that are stable or nearly so in a larger supercell, of 168 atoms whose images lie 13.9 Å apart, but at a charge of +2, a carrier that was held in the first cell didn't stay localised there. So they all keep the first cell's energies, of which that state's is less sure than usual.", "Its levels in DD-RSH-CAM aren't settled, since not every run finished soundly.", "Counting from the valence-band top, the study from r²SCAN's energies, in HSE06's gap of 5.8 eV, has (+2/+1) at 0.04 eV; (+1/0) at 0.55 eV; (0/−1) at 1.57 eV; (−1/−2) at 3.21 eV. That puts (+2/+1) 5.73 eV, (+1/0) 5.23 eV, (0/−1) 4.20 eV and (−1/−2) 2.56 eV below HSE06's conduction-band bottom. Not all of that study's levels are settled.", "These further numbers aren't settled. By DD-RSH-CAM's own states, at +1, 0, −1, −2 and −3, (0/−1) lies 1.73 eV above the valence-band top, and (−1/−2) lies 3.44 eV above the valence-band top."]}, "run_times": {"this_property": ["Our DFT code, r²SCAN DFPT permittivity and Born charges with their ground state (14 atoms, 75 k-points, 75-point k-mesh for the density and further k-points of its own for the field's response): 8 s on 16 vCPUs (AMD EPYC).", "Our DFT code, RPA@r²SCAN dielectric matrix at one q-point with its ground state (14 atoms, 6 k-points, 770 empty bands, 150 eV screening cutoff): 28 s on 16 vCPUs (AMD EPYC).", "Our DFT code, DD-RSH-CAM single point (14 atoms, 36 k-points): 24 s on 16 vCPUs (AMD EPYC).", "Our DFT code, DD-RSH-CAM's screened stand-in single point with band energies (14 atoms, 36 k-points, bands at 5 k-points): 42 s on 16 vCPUs (AMD EPYC).", "Our DFT code, r²SCAN single point (14 atoms, 75 k-points): 8 s on 4 vCPUs (AMD EPYC).", "Our DFT code, HSE06 single point with band energies (14 atoms, 36 k-points, bands at 5 k-points): 26 s on 16 vCPUs (AMD EPYC).", "Our DFT code, r²SCAN single point with band energies (14 atoms, 144 k-points, bands at 4 k-points): 12 s on 4 vCPUs (AMD EPYC).", "Our DFT code, r²SCAN DFPT Γ-point phonons, permittivity and Born charges with their ground state (14 atoms, 75 k-points, 75-point k-mesh for the density and further k-points of its own for the field's response): 12 s on 16 vCPUs (AMD EPYC).", "pydefect, finite-size charge corrections, 68 runs: 1 to 4 s each on 4 vCPUs, summing to 2.4 min.", "Its runs, timed or not, include those on the perfect crystal, and the semilocal search for the defect's structures."]}}